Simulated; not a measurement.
{"formula": "Mg3Te2Se", "space_group": "Cc", "property": "point defect", "of": {"defect": "Li on Mg's site", "site": ["Mg", "4a", 0, 0.0735, 0]}, "method": {"name": "r²SCAN+rVV10 supercell at one k-point, searched from several starting structures in PBEsol, corrected for its size, and set against HSE06's band edges", "program": "VASP 6.6.1, with our DFT code for the band edges and the permittivity, and pydefect 0.10.1 for the correction", "known_error": "Twenty-four acceptors' levels were 0.26 eV from measured ones on average, and mostly too deep, and localised holes were up to 0.8 eV too deep; formation energies were 0.5 eV off for Schottky and Frenkel pairs, nearly all in halides, and a like calculation of neutral oxygen vacancies was 0.8 eV off."}, "notes": ["The remaining notes are on the crystal's structure and ground state.", "The gap in r²SCAN+rVV10 is typically 20 to 30% too narrow, by our tests.", "With spin–orbit coupling a gap in r²SCAN+rVV10 is usually too narrow, so it needn't be nearer the real one than the gap without."], "caution": "Some of these results are doubtful; see the notes after them.", "structure": {"cell": {"a": 7.672, "b": 13.301, "c": 7.658, "beta": 109.33}, "sites": [["Mg", "4a", 0, 0.0735, 0], ["Mg", "4a", 0.0055, 0.239, 0.5225], ["Mg", "4a", 0.0302, 0.416, 0.023], ["Te", "4a", 0.3851, 0.0843, 0.1393], ["Te", "4a", 0.3874, 0.254, 0.6392], ["Se", "4a", 0.3868, 0.4202, 0.1406]], "relaxed_in": "r²SCAN+rVV10", "starting_structure": "a calculated one from the Alexandria database"}, "values": {"host_band_gap_eV": 3.2, "stable_charges": [0, -1], "further_charges_may_be_stable": true, "transition_levels": [{"charges": "0/-1", "above_valence_band_eV": 0.88, "below_conduction_band_eV": 2.33, "kind": "hole localised at the defect"}], "formation_energy_with_fermi_level_at_valence_band_top_eV": {"0": 1.02, "-1": 1.9}, "formation_energy_with_fermi_level_in_mid_gap_eV": 0.3, "growth_for_these_energies": {"favours_the_defect": "most", "chemical_potentials_from_elements_at_0_K_eV": {"Li": -1.72, "Mg": -1.97}, "in_equilibrium_with": ["the phases into which the crystal would decompose, in its place", "solid MgTe from the Materials Project", "solid Li₂Te from the Materials Project", "solid MgTe₂ from the Materials Project"]}, "unpaired_electrons": {"0": 1, "-1": 0}, "capture_of_a_carrier": {"charge_before": 0, "captures": "electron", "zero_phonon_line_eV": 2.33, "relaxation_energy_eV": 0.62, "mean_phonon_energy_meV": 23, "huang_rhys_factor": 26.9, "classical_barrier_to_nonradiative_capture_eV": 1.16, "emission_peak_if_radiative_eV": 1.7, "emission_width_at_300_K_eV": 0.44}}, "ground_state": {"method": "r²SCAN+rVV10", "program": "our DFT code", "energy_above_hull_meV_per_atom": 18, "magnetic_order": "none"}, "notes_on_the_results": {"notes": ["Charges from +1 to −1 were calculated, in a supercell of 48 atoms whose images lie 11.7 Å apart. There, at one mean-value k-point, away from Γ, VASP relaxed twelve defect structures with PBEsol, and then, with r²SCAN+rVV10, the best at each charge that the defect held. A relaxation stops, often at its first step in the second functional, once it is predicted to gain under 4 meV more in the first or 8 meV in the second, and that gain is counted. One that runs out of steps may have up to 50 meV left. The size correction (after Kumagai and Oba) uses a static permittivity of 7.1. Of three sites it is on the one that is lowest at a charge of −1, by 0.02 and 0.03 eV in PBEsol. Its other charges were started only there, and on another site its levels may differ.", "Aligned by the mean electrostatic potential, HSE06's valence-band top lies 0.29 eV below r²SCAN+rVV10's, and its conduction-band bottom 0.01 eV below r²SCAN+rVV10's, whose gap is 2.93 eV with the supercell's settings. These values leave out spin–orbit coupling, which narrows the ground state's gap by 0.19 eV. Unless it is said below, a deep level stays put while those edges move, so its depth changes by that edge's shift.", "At the level (0/−1) the hole is localised on a single Te (one with 1 Li and 3 Mg neighbours). Its energy is taken from the orbital that it empties, in the distorted cell with that orbital filled, since r²SCAN would spread it out, and moves with the valence-band top from r²SCAN to HSE06. It isn't known whether the defect can turn positive, since no starting structure put a second hole into the first one's distortion.", "At a charge of −1, it has 2 Se at 2.55 Å and 2 Te at 2.76 Å, where Mg had 2 Se at 2.59 Å and 2 Te at 2.79 Å. At a charge of 0 the defect has the localised hole. 69% of its orbital is on one Te, with 12% on another Te nearby. The first Te's 3 bonds to Mg, of 2.74 Å, lengthen by between 0.07 and 0.10 Å, and its bond to Li, of 2.76 Å, lengthens by 0.71 Å. The Te moves 0.47 Å relative to those neighbours.", "These energies put the crystal 18 meV per atom above its competing phases of other formulas, which is within the functional's error, so it is taken as level with them, which narrows the chemical potentials' range or fixes them.", "At a charge of 0 the defect can capture an electron from the conduction-band bottom, which frees 2.33 eV. The atoms then move, by 5.7 amu^½ Å in mass-weighted distance, and give 0.62 eV to phonons, so the emission peaks at 1.70 eV. Of that relaxation, 0.09 eV is the correction for the cell's size, mostly for the ions' polarisation beyond it. The motion and its forces are only those within the cell. By the forces that set off that motion, the phonons' mean energy is 23 meV, and so the Huang–Rhys factor is 27. That makes the band 0.28 eV wide at half its height in the cold, and 0.44 eV at 300 K. The two states' parabolas cross 1.2 eV up, which is the classical barrier to capture without light. Any error in HSE06's gap passes into these energies. Stiff modes rule the phonons' mean energy, so the Huang–Rhys factor is a lower bound. In our tests in GaN, this method's emission peaks were 0.15 to 0.9 eV too low.", "With the Fermi level at the valence-band top, the formation energy is 2.35 eV at a charge of +1. By these runs that charge is never stable, and in a larger cell the defect may not keep it.", "With the Fermi level less than 1.30 eV below the conduction-band bottom its energy is below zero, so it would form until it had pushed the Fermi level back.", "Only the nearest neighbours are listed, so longer bonds may be left out. HSE06 often makes so wide a gap too narrow, by a few tenths of an eV or, in the widest, by over 2 eV, so levels may lie further from one edge or both than is given, and one just inside the true gap may be missed. The edges' error also passes into the formation energies of charged states, and of those with a shallow or localised carrier."]}, "run_times": {"this_property": ["Our DFT code, r²SCAN single point, 2 runs (12 atoms): 9 s (3×3×3 k-mesh) and 24 s (5×5×5 k-mesh) on 4 vCPUs (AMD EPYC).", "Our DFT code, r²SCAN single point with band energies (12 atoms, 3×3×3 k-mesh, bands at 72 k-points): 13 s on 16 vCPUs (AMD EPYC).", "Our DFT code, r²SCAN single point with band energies (12 atoms, 3×3×3 k-mesh, bands at 13 k-points): 17 s on 4 vCPUs (AMD EPYC).", "Our DFT code, HSE06 single point with band energies (12 atoms, 20 k-points, bands at 2 k-points): 1.7 min on 16 vCPUs (AMD EPYC).", "Our DFT code, r²SCAN single point with band energies (12 atoms, 4×4×4 k-mesh, bands at 4 k-points): 24 s on 4 vCPUs (AMD EPYC).", "Our DFT code, r²SCAN DFPT Γ-point phonons, permittivity and Born charges with their ground state (12 atoms, 3×3×3 k-mesh, further k-points of its own for the field's response): 80 s on 16 vCPUs (AMD EPYC).", "pydefect, finite-size charge corrections, 19 runs: 2 to 4 s each on 4 vCPUs (AMD EPYC), summing to 51 s.", "Its runs, timed or not, include those on the perfect crystal, and any on an element, but not those behind its hull of competing phases."]}}